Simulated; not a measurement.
{"material": "amorphous Sn₇₃Al₁₅Ga₁₂ oxide", "family": "amorphous oxide semiconductors", "design": {"base": "Sn", "second": "Ga", "second_percent": 12, "third": "Al", "third_percent": 15, "fourth": null, "fourth_percent": 0}, "nominal_atomic_percent": {"Al": 5.24, "Ga": 4.19, "O": 65.1, "Sn": 25.48}, "method": "One cell of this glass, which learned potentials quenched from the melt and DFT then relaxed. One cell's values scatter about the glass's. Springs kept the hot anions from pairing. So fast a quench leaves more disorder than a real glass has, and the composition may really crystallise or unmix. VASP then calculated the cells in r²SCAN+rVV10 at one k-point, without spin. A cell counts as relaxed if no force is over 0.15 eV/Å. A learned potential proposes how the ions follow a strain or a field, and directions in which it slides are pinned. That can leave one cell's modulus a fifth too high. The moduli are Voigt's averages, an upper bound. Neighbours are counted within 1.32 times the cation's usual distance to its three nearest anions, and their means are over the cations. The mean bond length averages each kind of bond's median. The formation energy is from the elements' crystals and molecules, whose runs had their own cutoff and k-meshes, with no correction. The electrons' responses are plain r²SCAN's. The spectrum is of independent electrons on a finer mesh, with the empty bands raised by HSE06's shift. Tauc's line is fitted where α is 30,000 to 200,000 per cm, and no gap is given where it ends well below the cells' lowest transitions. The index is at 633 nm, from ε∞ in a finite field, with that spectrum's dispersion.", "check_against_measurements": {"summary": "Against measurements on dense films and bulk glasses of oxides and oxynitrides, this method's mean error, and its root-mean-square error in a change, were: density 1% low and 5% (45 cases); Young's modulus 18% low and 21% (29 cases); index 1% high and 3% (34 cases); dielectric constant κ 3% low and 37% (76 cases); Tauc gap 13% low and 23% (31 cases, and 1 with no value). Over amorphous materials of all sorts, they were 1% high and 2% for 50 bond lengths, and 1% high and 13% for 53 coordination numbers. No formation energy or thermal conductivity was compared.", "properties": {"density": {"bar": "met", "least_change_taken_as_resolved": "12%"}, "Young's modulus": {"bar": "missed, with an error in a change of 21% (23% among films), against a bar of 11% and 64% for predicting no change", "least_change_taken_as_resolved": "26%"}, "refractive index": {"bar": "missed, with an error in a change of 4.1% among films, against a bar of 3.5% and 19% for predicting no change", "least_change_taken_as_resolved": "7%"}, "dielectric constant κ": {"bar": "missed, with an error in a change of 37% (45% among films), against a bar of 15% and 90% for predicting no change", "least_change_taken_as_resolved": "57%"}, "mean bond length": {"bar": "missed, with an error in a change of 2.7% among films, against a bar of 2% and 22% for predicting no change", "least_change_taken_as_resolved": "4%"}, "mean coordination number": {"bar": "missed, with an error in a change of 13% (15% among films), against a bar of 10% and 69% for predicting no change", "least_change_taken_as_resolved": "17%"}}}, "atoms_in_the_cell": {"Al": 5, "Ga": 5, "O": 67, "Sn": 26}, "density_g_per_cm3": 5.986, "youngs_modulus_gpa": 117.283, "mean_coordination": 5.639, "mean_bond_length_angstrom": 2.033, "formation_energy_ev_per_atom": -1.935, "bulk_modulus_gpa": 108.38, "shear_modulus_gpa": 44.437, "failures": [], "structure_from_the_learned_potential": {"cubic_cell_side_angstrom": 10.894, "positions_angstrom": {"Al": [[2.632, 10.88, 7.818], [1.849, 7.77, 2.162], [2.015, 4.675, 0.953], [0.808, 6.848, 5.224], [3.722, 1.575, 5.072]], "Ga": [[5.819, 9.599, 0.726], [7.642, 6.305, 8.235], [10.548, 9.585, 0.224], [6.459, 3.112, 5.206], [0.423, 2.243, 8.804]], "O": [[1.196, 8.67, 0.625], [3.658, 1.338, 6.806], [4.829, 2.606, 9.485], [3.017, 3.149, 4.803], [8.226, 9.344, 3.726], [7.166, 8.088, 8.408], [7.294, 10.06, 10.714], [4.675, 6.872, 6.708], [8.293, 3.58, 5.849], [1.043, 10.769, 6.801], [10.142, 0.398, 0.855], [9.141, 9.554, 6.916], [1.986, 0.559, 0.906], [0.951, 3.885, 8.228], [9.567, 9.024, 1.703], [0.477, 2.828, 5.519], [8.095, 1.022, 2.181], [10.363, 2.393, 10.321], [7.908, 3.529, 9.778], [4.238, 5.21, 10.425], [9.256, 3.335, 1.488], [6.269, 10.438, 7.647], [1.115, 7.865, 3.819], [9.061, 4.996, 7.97], [2.925, 9.057, 2.994], [1.241, 6.119, 1.953], [5.576, 10.539, 2.362], [10.722, 1.553, 3.02], [1.915, 1.276, 8.928], [9.734, 4.685, 3.802], [4.058, 0.126, 9.088], [6.546, 2.288, 0.613], [3.477, 4.392, 7.343], [8.914, 1.156, 4.739], [0.923, 3.748, 2.101], [6.155, 5.32, 8.716], [2.821, 0.386, 4.16], [3.487, 9.675, 6.565], [2.166, 6.625, 9.047], [7.617, 6.422, 6.333], [9.942, 9.835, 9.389], [5.362, 1.695, 4.461], [7.515, 6.833, 3.913], [6.254, 8.587, 5.582], [8.984, 6.431, 1.177], [4.582, 6.573, 3.459], [7.899, 1.12, 9.083], [9.957, 1.783, 7.576], [4.453, 7.928, 9.093], [6.488, 2.507, 7.036], [0.071, 10.292, 4.483], [4.001, 9.778, 0.393], [2.151, 3.1, 0.029], [6.418, 5.087, 1.138], [3.575, 4.664, 1.944], [10.206, 7.329, 8.532], [2.152, 5.613, 4.949], [9.867, 7.167, 5.166], [1.256, 8.174, 6.329], [0.306, 5.547, 6.473], [3.258, 7.305, 0.974], [7.124, 3.139, 3.451], [5.388, 4.633, 5.012], [6.236, 7.897, 1.369], [0.424, 5.114, 10.749], [1.826, 9.497, 8.85], [4.177, 1.701, 1.606]], "Sn": [[2.793, 8.388, 10.202], [9.292, 5.302, 5.74], [8.06, 7.767, 2.246], [5.287, 1.289, 8.014], [7.952, 9.946, 8.816], [9.567, 10.691, 2.961], [5.863, 6.607, 5.052], [8.286, 8.386, 5.472], [6.025, 4.029, 10.404], [10.324, 5.147, 1.72], [1.978, 9.484, 4.865], [4.882, 6.259, 1.371], [6.11, 1.616, 2.469], [9.1, 2.78, 3.45], [8.312, 2.934, 7.897], [4.07, 5.878, 8.483], [0.136, 9.01, 7.796], [10.646, 1.03, 5.742], [0.316, 5.676, 8.846], [3.613, 4.802, 3.901], [1.813, 4.05, 6.325], [5.144, 8.76, 7.329], [3.319, 1.566, 10.472], [3.473, 10.76, 2.196], [0.583, 2.032, 1.149], [8.47, 1.844, 0.131]]}}, "structure_relaxed_by_dft": {"cubic_cell_side_angstrom": 10.879, "positions_angstrom": {"Al": [[2.633, 10.86, 7.801], [1.85, 7.753, 2.156], [2.035, 4.65, 0.941], [0.801, 6.842, 5.208], [3.706, 1.574, 5.064]], "Ga": [[5.815, 9.589, 0.724], [7.629, 6.302, 8.227], [10.538, 9.572, 0.222], [6.447, 3.112, 5.203], [0.426, 2.232, 8.796]], "O": [[1.198, 8.647, 0.624], [3.65, 1.339, 6.796], [4.819, 2.593, 9.482], [3.011, 3.15, 4.793], [8.196, 9.335, 3.718], [7.168, 8.096, 8.379], [7.294, 10.051, 10.691], [4.664, 6.866, 6.692], [8.296, 3.573, 5.834], [1.046, 10.756, 6.788], [10.124, 0.397, 0.862], [9.136, 9.578, 6.898], [1.973, 0.542, 0.928], [0.937, 3.879, 8.205], [9.56, 8.999, 1.704], [0.488, 2.804, 5.512], [8.068, 1.004, 2.171], [10.346, 2.384, 10.314], [7.894, 3.536, 9.768], [4.21, 5.196, 10.412], [9.248, 3.329, 1.499], [6.27, 10.441, 7.615], [1.095, 7.853, 3.799], [9.053, 4.994, 7.963], [2.921, 9.035, 3.001], [1.274, 6.092, 1.956], [5.566, 10.511, 2.376], [10.698, 1.548, 3.034], [1.918, 1.257, 8.919], [9.736, 4.692, 3.804], [4.062, 0.106, 9.061], [6.527, 2.287, 0.619], [3.465, 4.38, 7.341], [8.876, 1.151, 4.746], [0.945, 3.728, 2.107], [6.138, 5.314, 8.706], [2.799, 0.388, 4.157], [3.479, 9.657, 6.548], [2.159, 6.624, 9.021], [7.59, 6.406, 6.321], [9.932, 9.83, 9.37], [5.35, 1.685, 4.46], [7.501, 6.795, 3.889], [6.243, 8.587, 5.566], [8.995, 6.416, 1.173], [4.566, 6.582, 3.451], [7.878, 1.132, 9.069], [9.939, 1.771, 7.563], [4.462, 7.92, 9.086], [6.47, 2.537, 7.04], [0.058, 10.267, 4.474], [3.991, 9.788, 0.387], [2.151, 3.076, 0.021], [6.423, 5.088, 1.127], [3.596, 4.635, 1.936], [10.191, 7.323, 8.524], [2.157, 5.621, 4.948], [9.843, 7.181, 5.172], [1.25, 8.162, 6.318], [0.3, 5.539, 6.444], [3.27, 7.311, 0.975], [7.111, 3.143, 3.44], [5.376, 4.634, 4.996], [6.237, 7.878, 1.349], [0.432, 5.094, 10.739], [1.825, 9.483, 8.837], [4.169, 1.694, 1.613]], "Sn": [[2.796, 8.378, 10.184], [9.27, 5.312, 5.731], [8.052, 7.744, 2.236], [5.283, 1.294, 8.003], [7.946, 9.954, 8.793], [9.537, 10.675, 2.957], [5.852, 6.604, 5.036], [8.27, 8.401, 5.469], [6.009, 4.023, 10.39], [10.334, 5.132, 1.732], [1.968, 9.47, 4.861], [4.88, 6.249, 1.368], [6.102, 1.603, 2.475], [9.089, 2.788, 3.466], [8.306, 2.938, 7.889], [4.065, 5.872, 8.465], [0.138, 9.003, 7.785], [10.615, 1.018, 5.735], [0.316, 5.667, 8.845], [3.6, 4.804, 3.89], [1.807, 4.048, 6.313], [5.139, 8.755, 7.317], [3.314, 1.535, 10.464], [3.47, 10.738, 2.208], [0.581, 2.019, 1.162], [8.455, 1.851, 0.138]]}}, "run_times": ["melt and quench on the learned potential PET-MAD-S 1.6 (with VASP's single points, to correct its pressure), 6 runs (98 to 103 atoms): 2,578 to 5,534 s each on 16 vCPUs (AMD EPYC, Intel Xeon).", "r²SCAN+rVV10 relaxation in VASP, 6 runs (98 to 103 atoms): 619 to 3,054 s each on 16 vCPUs (AMD EPYC, Intel Xeon).", "r²SCAN response to a field in VASP, 4 runs (98 to 103 atoms): 1,262 to 5,034 s each on 16 vCPUs (AMD EPYC, Intel Xeon).", "r²SCAN+rVV10 force constants in VASP, 4 runs (98 to 103 atoms): 802 to 1,887 s each on 16 vCPUs (AMD EPYC, Intel Xeon).", "r²SCAN+rVV10 elastic constants in VASP, with no result: 1,158 s on 16 vCPUs (AMD EPYC).", "HSE06 levels in VASP, 4 runs (98 to 103 atoms): 207 to 422 s each on 16 vCPUs (AMD EPYC, Intel Xeon).", "r²SCAN optical spectrum in VASP, 4 runs (98 to 103 atoms): 994 to 2,255 s each on 16 vCPUs (AMD EPYC, Intel Xeon).", "r²SCAN+rVV10 elastic constants in VASP, 5 runs (98 to 103 atoms): 1,340 to 2,762 s each on 16 vCPUs (AMD EPYC)."]}